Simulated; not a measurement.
{"material": "Pnma YScO₃(100) on Fm-3m Pt(110)", "what": "A dielectric film's permittivity, and the inverse capacitance of its ideal interface, calculated in r²SCAN+rVV10", "check_against_measurements": "The interface capacitance from this method failed its check against measurements, so it is only an ideal, abrupt interface's and shouldn't be taken for a real device's. On six measured capacitors it did worse than guessing, being about 60 m²/F too low for two of amorphous Al₂O₃, for which sapphire stood in, and from 7 too low to 9 too high for the others. The permittivities were far better than guessing, but also missed the bars that were set beforehand: the static one through a few crystals with soft modes, and the electronic one narrowly.", "cell": {"method": "Both lattices are from r²SCAN+rVV10 in VASP, and the electrode is strained to fit the film. This is the pair's smallest fit, whose faces needn't be those that would grow. The learned potential PET-MAD, with D3's dispersion, relaxed 32 placings and chose the endings and how the two lie. r²SCAN+rVV10 in our DFT code then relaxed the stack to 0.01 eV/Å, within any symmetry that it nearly had, and with the electrode's last 3 Å held where that potential left it. The DFT runs have no spin. It wasn't searched for unstable modes, and nothing tests whether the two would react.", "film": {"bulk_lattice_lengths_A": [5.715, 7.888, 5.417], "atoms": 90, "thickness_between_outer_atoms_A": 24.3, "plane_at_the_interface_before_relaxing": "2 O"}, "electrode": {"bulk_lattice_lengths_A": [3.935, 3.935, 3.935], "atoms": 28, "thickness_between_outer_atoms_A": 8.3, "plane_at_the_interface_before_relaxing": "4 Pt", "strain_in_the_plane": "+0.2% and −2.7%"}, "shortest_distance_across": "2.02 Å, from the electrode's Pt to the film's O"}, "definitions": "The permittivity is along the film's normal. For a film of thickness t, 1/C per area is t/(ε ε₀) plus this one interface's inverse capacitance, and a capacitor's other interface adds its own. t counts from where the film would begin if all its atoms had the density of its middle, and each Å by which that plane is moved into the film adds 11.29/ε m²/F. A negative value only means that the film acts thinner than t. The added oxide thickness is the same quantity in Å of SiO₂. The electrode's imperfect screening is included. A small part of that, the Fermi level's rise within its bands, was worked out from its levels outside the program. Here t counts from 1.31 Å above the electrode's highest atom. Our DFT code's own output counts t from the input's dielectric_boundary, midway between the two sides, and lacks that small part, so it prints another value.", "with_relaxed_ions": {"method": "r²SCAN+rVV10, on 5×4 k-points with 0.15 eV of Gaussian smearing. A charged sheet over the film draws in 3×10¹² electrons per cm², and the values come from a straight line through the potential's change in the film. The ions relax in its field, at 0 K, with the film free along its normal and in shear but clamped in its plane. Constant forces cancel those that the first relaxation left.", "program": "Our DFT code (PAW, 500 eV)", "known_error": "The permittivity was a median of 4% from measurements at room temperature, on 39 crystals, but four of the five measured above 30 came out 18 to 110% too high. The inverse capacitance failed its check, and in trials on about 40 stacks a thicker film, a tighter relaxation or an electrode's finer k-mesh moved it by up to 0.8 m²/F, but for one that then fell into another structure.", "errors_from_the_lines_bend_and_any_leak_alone": {"permittivity": 0.2, "inverse_capacitance_m2_per_F": 0.07}, "static_permittivity": 20.2, "inverse_interface_capacitance_m2_per_F": 0.6, "added_oxide_thickness_A": 0.2}, "with_frozen_ions": {"method": "r²SCAN+rVV10, on 5×4 k-points with 0.15 eV of Gaussian smearing. A charged sheet over the film draws in 3×10¹² electrons per cm², and the values come from a straight line through the potential's change in the film. The ions are frozen.", "program": "Our DFT code (PAW, 500 eV)", "known_error": "The permittivity was 5% too high on average, against 36 measured crystals. This inverse capacitance wasn't compared with measurements. A k-mesh twice as fine moved it by up to 0.3 m²/F on ten electrodes. VASP repeated it within 0.5 on five of the six stacks that had a value in both codes.", "errors_from_the_lines_bend_and_any_leak_alone": {"permittivity": 0.004, "inverse_capacitance_m2_per_F": 0.03}, "electronic_permittivity": 4.43, "inverse_interface_capacitance_m2_per_F": 0.4, "added_oxide_thickness_A": 0.1}, "bulk_crystal": {"method": "The dielectric response of the film's bulk crystal in r²SCAN+rVV10, along the film's normal, at 0 K and in a fixed cell", "program": "our DFT code", "known_error": "Against measurements, the electronic value was 5% too high on average (41 crystals). The static one was a median of 5% off (43), but up to 60% too high where a mode is soft, and over three times too high in rutile.", "warnings": ["Some of these results are doubtful; see the notes after them."], "pressure_at_this_lattice_GPa": -0.9, "static_permittivity": 20.6, "electronic_permittivity": 4.44, "notes_on_the_results": {"warnings": ["The static dielectric tensor may be off by 0.1% because a polar mode is soft. Rerun with .accuracy('high') and without any SCF tolerance, then compare the two tensors."]}}, "structure": {"about": "As relaxed above. The first 90 atoms are the film's.", "cell_in_the_plane_A": [[5.417, 0.0], [0.0, 7.888]], "symbols": "O O Y O Sc Sc O Y O O O O Y O Sc Sc O Y O O O O Y O Sc Sc O Y O O O O Y O Sc Sc O Y O O O O Y O Sc Sc O Y O O O O Y O Sc Sc O Y O O O O Y O Sc Sc O Y O O O O Y O Sc Sc O Y O O O O Y O Sc Sc O Y O O Pt Pt Pt Pt Pt Pt Pt Pt Pt Pt Pt Pt Pt Pt Pt Pt Pt Pt Pt Pt Pt Pt Pt Pt Pt Pt Pt Pt", "positions_A": "3.33 3.44 40.59; 3.33 -0.22 40.59; 2.70 5.56 39.93; 0.48 1.61 40.16; 5.15 -0.24 39.74; 5.15 3.47 39.74; 4.82 5.56 39.60; 2.55 1.61 39.58; 1.46 4.12 38.65; 1.46 6.99 38.65; 4.29 3.07 37.99; 4.29 0.15 37.99; 0.04 5.56 37.33; 1.87 1.61 37.32; 2.56 -0.34 36.96; 2.56 3.56 36.96; 3.27 5.56 36.74; 5.19 1.61 36.55; 0.93 4.12 35.82; 0.93 6.99 35.82; 3.62 3.06 35.20; 3.62 0.17 35.20; 2.48 5.56 34.49; 0.58 1.61 34.41; -0.12 -0.37 34.09; -0.12 3.59 34.09; 4.59 5.56 33.78; 2.70 1.61 33.73; 1.56 4.13 32.99; 1.56 6.99 32.99; 4.27 3.05 32.35; 4.27 0.17 32.35; -0.01 5.56 31.61; 1.89 1.61 31.57; 2.59 -0.36 31.25; 2.59 3.59 31.25; 3.29 5.56 30.92; 5.19 1.61 30.88; 0.91 4.12 30.14; 0.91 7.00 30.14; 3.62 3.05 29.50; 3.62 0.17 29.50; 2.49 5.56 28.76; 0.58 1.61 28.72; -0.12 -0.36 28.40; -0.12 3.58 28.40; 4.60 5.56 28.08; 2.70 1.61 28.04; 1.56 4.12 27.29; 1.56 7.00 27.29; 4.27 3.05 26.65; 4.27 0.17 26.65; -0.01 5.56 25.91; 1.89 1.61 25.87; 2.59 -0.36 25.55; 2.59 3.58 25.55; 3.29 5.56 25.23; 5.19 1.61 25.19; 0.92 4.12 24.45; 0.92 7.00 24.45; 3.62 3.05 23.80; 3.62 0.17 23.81; 2.49 5.56 23.06; 0.59 1.61 23.02; -0.12 -0.36 22.70; -0.12 3.58 22.70; 4.60 5.56 22.38; 2.70 1.61 22.34; 1.56 4.11 21.60; 1.56 7.00 21.60; 4.26 3.05 20.96; 4.26 0.18 20.96; -0.01 5.55 20.22; 1.89 1.61 20.15; 2.60 -0.35 19.85; 2.60 3.57 19.85; 3.28 5.56 19.54; 5.17 1.61 19.46; 0.90 4.09 18.77; 0.90 7.02 18.77; 3.67 3.03 18.12; 3.67 0.19 18.12; 2.57 5.55 17.39; 0.48 1.61 17.27; -0.08 7.46 17.02; -0.08 3.65 17.02; 4.65 5.55 16.80; 2.57 1.61 16.68; 1.82 3.81 16.24; 1.82 7.30 16.24; 1.68 7.52 6.00; 0.32 5.54 7.21; 4.38 7.52 8.72; 0.32 5.55 10.12; 4.38 7.51 11.48; 0.30 5.55 13.00; 4.39 7.55 14.27; 1.68 3.57 6.00; 0.32 1.60 7.21; 4.38 3.57 8.72; 0.32 1.60 10.12; 4.38 3.58 11.48; 0.31 1.60 13.02; 4.39 3.54 14.27; 4.38 7.52 6.00; 3.03 5.54 7.21; 1.67 7.52 8.72; 3.02 5.55 10.12; 1.67 7.53 11.58; 3.06 5.55 13.00; 1.69 7.49 14.23; 4.38 3.57 6.00; 3.03 1.60 7.21; 1.67 3.57 8.72; 3.02 1.60 10.12; 1.67 3.56 11.58; 3.05 1.60 13.02; 1.69 3.60 14.24"}, "run_times": ["structure search with the learned potential PET-MAD and D3 (118 atoms): 194 s on 16 vCPUs (AMD EPYC).", "r²SCAN+rVV10 relaxation of the stack in our DFT code (118 atoms): 744 s on 16 vCPUs (AMD EPYC).", "r²SCAN+rVV10 gating of the stack with frozen ions in our DFT code (118 atoms): 999 s on 16 vCPUs (AMD EPYC).", "r²SCAN+rVV10 gating of the stack with relaxed ions in our DFT code (118 atoms): 2,482 s on 32 vCPUs (AMD EPYC).", "r²SCAN+rVV10 dielectric response of the bulk crystal in our DFT code (20 atoms): 73 s on 16 vCPUs (AMD EPYC)."]}